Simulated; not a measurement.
{"formula": "MoPtSi", "space_group": "Pnma", "property": "electric field gradients and quadrupole couplings", "method": {"name": "r²SCAN", "program": "dft", "known_error": "These runs use's own PAW data, which differ from the ground state's."}, "notes": ["The gradients are for atoms at rest. Vzz is the tensor's principal value of largest size. A coupling is the size of eQVzz/h, for the isotope's tabulated quadrupole moment Q (Stone, IAEA, INDC(NDS)-0833, 2021).", "Spin–orbit coupling is left out, which can move the gradients at and beside Pt. In our tests it moved some heavy elements' by next to nothing, and Bi's in Bi₂Se₃ by over half.", "We haven't compared a gradient at Pt with measurement, so the known error doesn't cover it."], "caution": "Some of these results are doubtful; see the notes after them.", "values": {"sites": {"Mo": {"Vzz_1e21_V_per_m2": -8.52, "asymmetry": 0.43, "isotope": "95Mo", "quadrupole_coupling_size_MHz": 4.53, "highest_NQR_line_MHz": 1.31}, "Pt": {"Vzz_1e21_V_per_m2": -3.71, "asymmetry": 0.78, "Vzz_axis": "at 66° to its shortest bond (to Si)"}, "Si": {"Vzz_1e21_V_per_m2": -1.39, "asymmetry": 0.0}}}, "structure": {"cell": {"a": 6.027, "b": 3.974, "c": 7.229}, "sites": [["Mo", "4c", 0.0299, 0.25, 0.1719], ["Pt", "4c", 0.1459, 0.25, 0.5698], ["Si", "4c", 0.247, 0.25, 0.8851]], "relaxed_in": "r²SCAN", "starting_structure": "a calculated one from the Alexandria database"}, "ground_state": {"method": "r²SCAN", "program": "dft", "energy_above_hull_meV_per_atom": 71, "magnetic_order": "none"}, "notes_on_the_results": {"notes": ["By Löwdin's projections in the DFT code, Pt's d orbitals hold 8.90 electrons, and dxy + dx²−y² − (dxz + dyz)/2 − dz² is +0.03, with z along the axis of Vzz. These counts move charge from anions to cations, so they compare only between sites with like neighbours, and to about 0.03 electron. A positive imbalance makes Vzz more positive, but uneven p orbitals, which aren't counted, often outweigh it.", "The gradient at Pt is what is left of large parts that cancel.", "At Mo and Si, a coarser mesh of k-points may change the gradient by up to a quarter, or by 0.04 × 10²¹ V/m² where it is small."]}, "run_times": {"this_property": ["r²SCAN single point with electric field gradients (12 atoms, 1,092 k-points): 61 s on 4 vCPUs (Intel Xeon).", "r²SCAN single point with electric field gradients on a coarser k-mesh as a check (12 atoms, 480 k-points): 55 s on 4 vCPUs (Intel Xeon).", "r²SCAN single point (12 atoms, 480 k-points): 41 s on 4 vCPUs (Intel Xeon).", "Together these used 10 vCPU-minutes."]}}